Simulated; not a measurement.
{"formula": "K5SbO5", "space_group": "C2", "property": "band gap", "method": {"name": "HSE06, without phonons or spin–orbit coupling, but for the values that name the coupling", "program": "dft", "known_error": "In our tests on 31 oxides and halides of Zn, Cd, Ga, In, Ge, Sn or Sb, HSE06's gap was nearly always narrower than the measured one, by 0.55 eV on average."}, "notes": ["The change that spin–orbit coupling makes to the gap is from HSE06 made self-consistent with it.", "Coordinates of k are in the reciprocal axes of the conventional cell."], "caution": "The crystal's structure or ground state is in some doubt; see the notes after the results.", "values": {"band_gap_eV": 2.86, "gap_type": "indirect", "valence_top_at": "zone-boundary point k = (1, 0, −0.5)", "conduction_bottom_at": "Γ", "least_direct_gap_eV": 3.1, "least_direct_gap_at": "Γ", "band_gap_with_spin_orbit_eV": 2.86, "least_direct_gap_with_spin_orbit_eV": 3.1}, "structure": {"cell": {"a": 11.565, "b": 5.496, "c": 7.061, "beta": 110.84}, "sites": [["K", "2a", 0, 0, 0], ["K", "4c", 0.1653, 0.4708, 0.3368], ["K", "4c", 0.1955, 0.4754, 0.8067], ["Sb", "2b", 0, 0.0107, 0.5], ["O", "2b", 0, 0.3608, 0.5], ["O", "4c", 0.1244, 0.9424, 0.3728], ["O", "4c", 0.1347, 0.9577, 0.773]], "relaxed_in": "r²SCAN", "starting_structure": "a calculated one from the Open Quantum Materials Database"}, "ground_state": {"method": "r²SCAN", "program": "dft", "energy_above_hull_meV_per_atom": 57, "band_gap_eV": 1.85, "band_gap_with_spin_orbit_eV": 1.85, "magnetic_order": "none"}, "notes_on_the_results": {"notes": ["The remaining notes are on the crystal's structure and ground state.", "The crystal lies 57 meV per atom above another structure of this formula, one built by analogy with a form of Na₅TaO₅, in space group C2/c."]}, "run_times": {"this_property": ["HSE06 single point with band energies, 2 runs (11 atoms): 9 s (3×3×3 k-mesh, bands at 1 k-point) and 22 s (48 k-points, bands at 3 k-points) on 16 vCPUs (AMD EPYC).", "HSE06+SOC single point with band energies (11 atoms, 3×3×3 k-mesh, bands at 1 k-point): 54 s on 16 vCPUs (AMD EPYC).", "Together these used 23 vCPU-minutes."]}}